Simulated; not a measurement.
{"about": "The threshold displacement energy is the least kinetic energy that one atom of a crystal has to be given for a defect to be left behind. It decides which ions and electrons damage the crystal in plasma etching, ion implantation and electron microscopy, and it depends strongly on the direction of the kick.", "case": "Si, bonded to 4 N, in Si3N4 (β-Si₃N₄ structure), kicked in one direction (random direction 1, along [−0.54 0.06 0.49 −1], 34° from pointing at a bonded neighbour)", "series": ["Displacing Si, bonded to 4 N, in Si3N4 (β-Si₃N₄ structure), as the kick's direction (indexed in hexagonal axes) changes", "Displacing an atom A, bonded to 4 X, in crystals A3X4 of the β-Si₃N₄ structure, with the kick's direction fixed (random direction 1, along [−0.54 0.06 0.49 −1], 34° from pointing at a bonded neighbour), as the crystal changes"], "method": "Born–Oppenheimer molecular dynamics in r²SCAN, in VASP (plane waves to 400 eV, the PAW files Si_GW, N_GW_new, the Γ point alone, no spin, and Gaussian smearing of 0.1 eV), in a cell of 182 atoms at the lattice constants of r²SCAN. One atom of the relaxed crystal is given the kick, and our own velocity Verlet integrator moves the atoms on VASP's forces. Friction on the half of the atoms that lie farthest from the kick stands in for the rest of the crystal. A trajectory ends once every atom is back on a site of its own element, though not necessarily its first one, or once the damage has stopped changing. What is left is then relaxed, and counts as damage if an atom is still out of place and the cell lies over 0.5 eV above the perfect one. The kick is raised in strides of 20%, or more while no atom gets far, and the first stride that leaves damage is halved. Where an atom first went over 1.8 bonds and came back, at under two thirds of the threshold, the kicks 9.5% on either side are tried too.", "limits": "The nuclei are classical and start at rest, with no thermal or zero-point motion, which would blur the threshold. The electrons stay in their lowest state without spin, so excited states and doping play no part. The cell as a whole is neutral, though a vacancy and an interstitial in it can take opposite charges. Damage counts as lasting if it's still there at the end, however small the barrier to its healing, so much of it may not survive at room temperature. A stronger kick doesn't always leave more damage, and a narrow window of damage can be missed between the kicks that were tried, or below them.", "tests_of_the_method": "The cell's size, the friction and the rules for ending a trajectory were tested without DFT, on 180 thresholds in eight classical models of Si, diamond, SiC, GaN, CdTe, quartz and MgO, against longer runs in cells of about 4,000 atoms with no friction, and with the damage relaxed in both. Of the thresholds for any damage, 60% were the same and 86% within 20%, but 8% differed by over a factor of 1.5, and those for a vacancy and an interstitial did about as well. In the same models a search in steps of 9.5% found a lower window of damage in a tenth of the cases, a median 30% lower. The PAW files' errors at short range are from two free atoms' energy in r²SCAN, in VASP at 400 eV, less that with all electrons, in PySCF. Of 24 relaxed vacancy–interstitial pairs that were drawn at random (in Al2O3, AlN, GaAs, Ge, MgO, Si3N4, SiC, SiGe, SiO2), and run for 0.5 ps at about 250 K, 24 lasted. ", "lab_check": "In crystals of this sort these thresholds haven't been checked against measurements. In oxides, the same method's least thresholds for O came out 60% and 72% under two measured ones.", "crystal_in_r²SCAN": {"name": "Si3N4 (β-Si₃N₄ structure)", "axes_in_which_directions_are_indexed_Å": {"a": [7.602, 0.0, 0.0], "b": [-3.801, 6.584, 0.0], "c": [0.0, 0.0, 2.905]}, "volume_per_atom_Å³": 10.39, "masses_Da": {"Si": 28.08, "N": 14.01}, "shortest_distance_between_the_supercell's_images_Å": 13.2, "the_struck_atom's_bonds_Å": {"N": [1.73, 1.73, 1.74, 1.74]}, "the_struck_atom's_Bader_charge": 3.08, "mean_Bader_charges": {"Si": 3.08, "N": -2.31}}, "direction": {"name": "random direction 1, along [−0.54 0.06 0.49 −1], 34° from pointing at a bonded neighbour", "unit_vector": [-0.836, -0.384, -0.392], "atoms_near_its_line": [{"element": "N", "ahead_Å": 0.3, "aside_Å": 1.71}, {"element": "N", "ahead_Å": 1.44, "aside_Å": 0.97}, {"element": "N", "ahead_Å": 2.95, "aside_Å": 1.46}, {"element": "Si", "ahead_Å": 3.04, "aside_Å": 0.29}, {"element": "N", "ahead_Å": 3.52, "aside_Å": 1.69}, {"element": "N", "ahead_Å": 4.09, "aside_Å": 1.61}]}, "threshold_displacement_energy_in_r²SCAN": {"for_any_lasting_damage": {"eV": 93.0, "between_eV": [88.7, 97.2]}, "for_a_vacancy_and_an_interstitial": {"eV": 93.0, "between_eV": [88.7, 97.2]}, "about": "Each is the middle of the two kicks that it lies between. The second needs an empty site: one that is left over when as many sites as possible are each given an atom of their own, within 0.8 of their shortest bond, or 0.65 for an atom of another element that has a nearer site. The second is usually sought up to three times the first, or 153 eV. The first also counts switched bonds and swapped atoms, if they cost over 0.5 eV. Either counts damage among any of the crystal's elements, and not only the struck one."}, "kicks_tried_in_r²SCAN": [{"kick_eV": 11.9, "outcome": "no damage: the crystal healed", "farthest_move_of_the_struck_atom_Å": 0.99, "most_kinetic_energy_of_another_atom_eV": 2.7, "fs": 63, "steps": 25, "drift_in_energy_as_percent_of_the_kick": 0.3}, {"kick_eV": 17.2, "outcome": "no damage: the crystal healed", "farthest_move_of_the_struck_atom_Å": 1.34, "most_kinetic_energy_of_another_atom_eV": 3.9, "fs": 113, "steps": 47, "drift_in_energy_as_percent_of_the_kick": 1.0}, {"kick_eV": 20.6, "outcome": "no damage: the crystal healed", "farthest_move_of_the_struck_atom_Å": 1.51, "most_kinetic_energy_of_another_atom_eV": 4.6, "fs": 98, "steps": 43, "drift_in_energy_as_percent_of_the_kick": 0.6}, {"kick_eV": 24.8, "outcome": "no damage: the crystal healed", "farthest_move_of_the_struck_atom_Å": 1.66, "most_kinetic_energy_of_another_atom_eV": 5.3, "fs": 125, "steps": 58, "drift_in_energy_as_percent_of_the_kick": 1.1}, {"kick_eV": 29.7, "outcome": "no damage: the crystal healed", "farthest_move_of_the_struck_atom_Å": 1.8, "most_kinetic_energy_of_another_atom_eV": 6.3, "fs": 127, "steps": 61, "drift_in_energy_as_percent_of_the_kick": 2.1}, {"kick_eV": 35.7, "outcome": "no damage: the crystal healed", "farthest_move_of_the_struck_atom_Å": 1.94, "most_kinetic_energy_of_another_atom_eV": 7.2, "fs": 144, "steps": 78, "drift_in_energy_as_percent_of_the_kick": 0.7}, {"kick_eV": 42.8, "outcome": "no damage: the crystal healed", "farthest_move_of_the_struck_atom_Å": 2.19, "most_kinetic_energy_of_another_atom_eV": 8.3, "fs": 136, "steps": 79, "drift_in_energy_as_percent_of_the_kick": 0.6}, {"kick_eV": 51.4, "outcome": "no damage: the crystal healed", "farthest_move_of_the_struck_atom_Å": 2.74, "most_kinetic_energy_of_another_atom_eV": 9.3, "fs": 256, "steps": 118, "drift_in_energy_as_percent_of_the_kick": 0.2}, {"kick_eV": 56.3, "outcome": "no damage: the crystal healed", "farthest_move_of_the_struck_atom_Å": 3.02, "most_kinetic_energy_of_another_atom_eV": 9.9, "fs": 343, "steps": 150, "drift_in_energy_as_percent_of_the_kick": -0.7}, {"kick_eV": 61.6, "outcome": "no damage: the crystal healed", "farthest_move_of_the_struck_atom_Å": 3.28, "most_kinetic_energy_of_another_atom_eV": 11.1, "fs": 285, "steps": 140, "drift_in_energy_as_percent_of_the_kick": 0.4}, {"kick_eV": 67.5, "outcome": "no damage: the crystal healed", "farthest_move_of_the_struck_atom_Å": 3.38, "most_kinetic_energy_of_another_atom_eV": 12.8, "fs": 223, "steps": 122, "drift_in_energy_as_percent_of_the_kick": -0.3}, {"kick_eV": 74.0, "outcome": "no damage: the crystal healed", "farthest_move_of_the_struck_atom_Å": 3.43, "most_kinetic_energy_of_another_atom_eV": 14.8, "fs": 231, "steps": 132, "drift_in_energy_as_percent_of_the_kick": 0.3}, {"kick_eV": 88.7, "outcome": "no damage: the crystal healed", "farthest_move_of_the_struck_atom_Å": 3.78, "most_kinetic_energy_of_another_atom_eV": 19.4, "fs": 271, "steps": 150, "drift_in_energy_as_percent_of_the_kick": 0.1}, {"kick_eV": 97.2, "outcome": "damage (empty sites: 1 N and 1 Si; atoms between sites or sharing one: 1 N and 3 Si)", "farthest_move_of_the_struck_atom_Å": 4.12, "most_kinetic_energy_of_another_atom_eV": 22.3, "stored_energy_eV": 20.05, "fs": 534, "steps": 246, "drift_in_energy_as_percent_of_the_kick": -0.5}, {"kick_eV": 106.0, "outcome": "damage (empty sites: 1 N; atoms between sites or sharing one: 2 N)", "farthest_move_of_the_struck_atom_Å": 4.45, "most_kinetic_energy_of_another_atom_eV": 25.2, "stored_energy_eV": 10.43, "fs": 704, "steps": 297, "drift_in_energy_as_percent_of_the_kick": 0.3}], "course_of_the_weakest_damaging_kick_in_r²SCAN": {"kick_eV": 97.2, "columns": ["fs", "the struck atom's distance from its site, Å", "its kinetic energy, eV", "the cell's potential energy, eV"], "rows": [[3.5, 0.87, 78.45, 16.56], [4.89, 1.18, 68.9, 19.63], [7.42, 1.7, 55.42, 27.03], [10.86, 2.24, 27.94, 42.46], [16.36, 2.67, 9.77, 36.4], [24.74, 3.14, 6.18, 42.04], [36.7, 3.76, 3.68, 58.79], [55.52, 4.11, 0.15, 70.54], [82.2, 3.72, 0.76, 65.48], [123.4, 3.01, 1.1, 55.44], [184.29, 3.09, 0.5, 48.58], [275.06, 3.65, 0.8, 41.43], [412.7, 1.76, 0.11, 31.91]], "highest_potential_energy": {"eV": 71.72, "as_percent_of_the_kick": 74, "fs": 63.1, "the_struck_atom's_distance_from_its_site_Å": 4.06}, "most_kinetic_energy_of_another_atom": {"element": "Si", "eV": 22.3, "fs": 13.8}, "closest_approaches_Å": {"N–N": 1.25, "N–Si": 1.17, "Si–Si": 1.38}, "error_of_the_PAW_files_for_two_free_atoms_that_close_as_percent_of_the_kick": {"N–N": 0.1, "N–Si": 0.0, "Si–Si": 0.3}}, "what_it_leaves_in_r²SCAN": {"kick_eV": 97.2, "the_struck_atom_ends": "between sites, 2.2 Å from its start", "empty_sites": [{"element": "Si", "from_the_struck_atom's_site_Å": 0.0}, {"element": "N", "from_the_struck_atom's_site_Å": 4.39}], "atoms_out_of_place": 4, "those_atoms": [{"atom": "another Si (number 128)", "moved_Å": 3.22, "nearest_site": "Si", "from_that_site_Å": 1.03, "from_the_nearest_empty_site_or_its_periodic_image_Å": 1.93, "shares_that_site_with_number": 114, "neighbours_Å": [["N", 1.67], ["N", 1.76], ["N", 1.85], ["Si", 2.17], ["Si", 2.45]]}, {"atom": "the struck Si (number 0)", "moved_Å": 2.2, "nearest_site": "Si", "from_that_site_Å": 1.1, "from_the_nearest_empty_site_or_its_periodic_image_Å": 2.2, "neighbours_Å": [["N", 1.69], ["N", 1.72], ["N", 1.85], ["N", 2.05], ["Si", 2.35]]}, {"atom": "another N (number 124)", "moved_Å": 1.54, "nearest_site": "N", "from_that_site_Å": 1.54, "from_the_nearest_empty_site_or_its_periodic_image_Å": 1.54, "neighbours_Å": [["N", 1.49], ["Si", 1.71], ["Si", 1.92]]}, {"atom": "another Si (number 114)", "moved_Å": 1.44, "nearest_site": "Si", "from_that_site_Å": 1.44, "from_the_nearest_empty_site_or_its_periodic_image_Å": 1.65, "shares_that_site_with_number": 128, "neighbours_Å": [["N", 1.7], ["N", 1.71], ["N", 1.96], ["Si", 2.17], ["N", 2.27], ["Si", 2.42], ["Si", 2.76]]}], "atoms_that_took_a_like_atom's_site": 0, "stored_energy_eV": 20.05, "stored_as_percent_of_the_kick": 21}, "energies_by_method": {"about": "Single points in VASP, without spin, on the r²SCAN structures from the kick of 97.2 eV, each less the perfect cell's energy in the same method. They show how far the methods agree on the energies behind the threshold, and aren't thresholds themselves.", "potential_energy_of_its_highest_frame": {"r²SCAN": {"eV": 71.72}, "PBEsol": {"eV": 66.45, "percent_over_r²SCAN": -7.4}, "RPBE": {"eV": 68.22, "percent_over_r²SCAN": -4.9}, "HSE06": {"eV": 71.98, "percent_over_r²SCAN": 0.4}, "with_other_settings": {"r²SCAN on four k-points": {"eV": 71.71, "percent_over_r²SCAN": 0.0}}, "the_methods_agree_on_its_sign": true}, "energy_stored_in_the_relaxed_damage": {"r²SCAN": {"eV": 20.05}, "PBEsol": {"eV": 18.49, "percent_over_r²SCAN": -7.7}, "RPBE": {"eV": 18.65, "percent_over_r²SCAN": -7.0}, "HSE06": {"eV": 19.98, "percent_over_r²SCAN": -0.3}, "with_other_settings": {"r²SCAN on four k-points": {"eV": 20.04, "percent_over_r²SCAN": 0.0}}, "the_methods_agree_on_its_sign": true}, "spin": "In r²SCAN, a start from parallel moments on the atoms around the damage finds no lower state with spin."}, "projectiles_from_r²SCAN's_threshold_for_any_damage": {"about": "The least energy with which each could hand a free atom of this element 93.0 eV, in one head-on collision. These aren't a real ion's thresholds: it loses energy on its way in and pushes on several atoms at once, but in a compound can hand on more by way of another element's atom.", "ions_eV": {"H": 695.0, "He": 213.0, "B": 116.0, "F": 96.6, "Ar": 95.9, "As": 117.0, "Xe": 160.0}, "electron_keV": 705.0}, "doubts": ["Some of these results are doubtful; see the notes after them."], "structures": {"about": "Lengths are in Å, positions are Cartesian, and atoms are counted from 0.", "primitive_cell": {"symbols": ["Si", "Si", "Si", "Si", "Si", "Si", "N", "N", "N", "N", "N", "N", "N", "N"], "cell": [[7.6021, 0.0, 0.0], [-3.8011, 6.5836, 0.0], [0.0, 0.0, 2.9051]], "positions": [[-1.592, 5.0628, 2.1788], [5.3931, 1.5208, 0.7263], [3.5885, 3.9102, 0.7263], [0.2125, 2.6735, 2.1788], [1.3795, 5.431, 2.1788], [2.4215, 1.1527, 0.7263], [0.0, 4.3891, 2.1788], [3.8011, 2.1945, 0.7263], [2.3935, 0.2036, 2.1788], [1.4075, 6.38, 0.7263], [-2.428, 4.6126, 0.7263], [6.229, 1.9711, 2.1788], [2.7806, 4.409, 2.1788], [1.0204, 2.1746, 0.7263]]}, "struck_atom_of_the_primitive_cell": 0, "supercell_in_primitive_vectors": [[2, 1, 0], [1, -1, 1], [1, 0, -4]], "struck_atom_of_the_supercell": {"number": 0, "starts_at": [-1.592, 5.063, 2.179]}, "supercell_after_the_kick_of_97.2_eV": {"symbols": ["Si", "Si", "Si", "Si", "Si", "Si", "N", "N", "N", "N", "N", "N", "N", "N", "Si", "Si", "Si", "Si", "Si", "Si", "N", "N", "N", "N", "N", "N", "N", "N", "Si", "Si", "Si", "Si", "Si", "Si", "N", "N", "N", "N", "N", "N", "N", "N", "Si", "Si", "Si", "Si", "Si", "Si", "N", "N", "N", "N", "N", "N", "N", "N", "Si", "Si", "Si", "Si", "Si", "Si", "N", "N", "N", "N", "N", "N", "N", "N", "Si", "Si", "Si", "Si", "Si", "Si", "N", "N", "N", "N", "N", "N", "N", "N", "Si", "Si", "Si", "Si", "Si", "Si", "N", "N", "N", "N", "N", "N", "N", "N", "Si", "Si", "Si", "Si", "Si", "Si", "N", "N", "N", "N", "N", "N", "N", "N", "Si", "Si", "Si", "Si", "Si", "Si", "N", "N", "N", "N", "N", "N", "N", "N", "Si", "Si", "Si", "Si", "Si", "Si", "N", "N", "N", "N", "N", "N", "N", "N", "Si", "Si", "Si", "Si", "Si", "Si", "N", "N", "N", "N", "N", "N", "N", "N", "Si", "Si", "Si", "Si", "Si", "Si", "N", "N", "N", "N", "N", "N", "N", "N", "Si", "Si", "Si", "Si", "Si", "Si", "N", "N", "N", "N", "N", "N", "N", "N"], "cell": [[11.4032, 6.5836, 0.0], [11.4032, -6.5836, 2.9051], [7.6021, 0.0, -11.6204]], "positions": [[-3.41, 3.95, 1.64], [5.46, 1.58, 0.75], [3.58, 3.9, 0.76], [0.21, 2.72, 2.18], [1.28, 5.39, 2.17], [2.41, 1.15, 0.73], [0.04, 4.33, 2.1], [3.83, 2.15, 0.72], [2.48, 0.21, 2.17], [1.44, 6.4, 0.73], [-2.99, 4.92, 0.32], [6.24, 1.99, 2.22], [2.82, 4.46, 2.18], [0.99, 2.1, 0.71], [5.93, 4.98, -6.8], [12.98, 1.58, -7.93], [11.18, 3.95, -7.99], [7.8, 2.65, -6.57], [8.93, 5.41, -6.57], [10.04, 1.16, -7.99], [7.55, 4.36, -6.6], [11.39, 2.24, -7.98], [10.0, 0.21, -6.53], [9.01, 6.37, -7.99], [4.96, 4.39, -8.13], [13.85, 1.99, -6.5], [10.37, 4.42, -6.53], [8.61, 2.11, -8.0], [5.98, 4.97, -3.72], [13.0, 1.53, -5.05], [11.18, 3.91, -5.09], [7.81, 2.66, -3.66], [8.97, 5.4, -3.65], [10.02, 1.16, -5.1], [7.59, 4.36, -3.66], [11.4, 2.2, -5.08], [10.0, 0.22, -3.65], [8.97, 6.35, -5.09], [5.15, 4.55, -5.18], [13.85, 1.97, -3.61], [10.39, 4.41, -3.63], [8.61, 2.17, -5.11], [6.02, 5.01, -0.71], [13.01, 1.52, -2.16], [11.21, 3.92, -2.18], [7.85, 2.67, -0.75], [9.0, 5.41, -0.73], [10.06, 1.19, -2.21], [7.62, 4.38, -0.74], [11.44, 2.22, -2.19], [10.06, 0.26, -0.77], [9.01, 6.35, -2.19], [5.18, 4.6, -2.18], [13.88, 1.94, -0.7], [10.42, 4.43, -0.72], [8.64, 2.18, -2.2], [6.01, 5.05, 2.18], [13.03, 1.52, 0.75], [11.24, 3.94, 0.73], [7.84, 2.68, 2.19], [8.99, 5.43, 2.17], [10.08, 1.19, 0.71], [7.61, 4.39, 2.15], [11.46, 2.23, 0.7], [10.08, 0.3, 2.16], [9.0, 6.37, 0.7], [5.19, 4.55, 0.73], [13.93, 1.98, 2.17], [10.42, 4.45, 2.16], [8.63, 2.16, 0.71], [13.62, 5.03, -6.51], [20.63, 1.52, -7.98], [18.84, 3.93, -8.02], [15.45, 2.67, -6.54], [16.59, 5.43, -6.56], [17.67, 1.18, -7.94], [15.22, 4.39, -6.53], [19.08, 2.25, -8.05], [17.63, 0.28, -6.59], [16.6, 6.38, -8.01], [12.79, 4.6, -7.97], [21.46, 1.96, -6.53], [18.01, 4.43, -6.58], [16.26, 2.24, -8.01], [13.62, 5.06, -3.62], [20.59, 1.5, -5.09], [18.79, 3.89, -5.14], [15.43, 2.68, -3.66], [16.59, 5.43, -3.67], [17.62, 1.11, -5.19], [15.21, 4.4, -3.6], [19.02, 2.2, -5.06], [17.52, 0.14, -3.72], [16.61, 6.38, -5.1], [12.78, 4.59, -5.06], [21.41, 1.96, -3.62], [17.98, 4.4, -3.69], [16.25, 2.21, -5.08], [13.61, 5.08, -0.72], [20.58, 1.48, -2.19], [18.8, 3.85, -2.29], [15.42, 2.67, -0.78], [16.56, 5.42, -0.81], [17.59, 1.07, -2.27], [15.21, 4.39, -0.69], [18.97, 2.14, -2.2], [17.5, 0.11, -0.79], [16.63, 6.39, -2.2], [12.79, 4.62, -2.16], [21.39, 1.98, -0.73], [17.91, 4.32, -0.87], [16.24, 2.17, -2.2], [13.72, 5.09, 2.19], [20.6, 1.48, 0.72], [18.7, 5.32, 1.01], [15.48, 2.71, 2.24], [16.77, 5.5, 2.44], [17.65, 0.89, 0.71], [15.39, 4.43, 2.21], [18.95, 1.99, 0.69], [17.59, 0.17, 2.25], [17.03, 6.29, 0.75], [12.85, 4.62, 0.75], [21.39, 1.98, 2.17], [18.66, 5.7, 2.67], [16.42, 2.3, 0.7], [21.22, 5.08, -6.54], [28.23, 1.49, -7.97], [25.56, 3.32, -11.04], [23.03, 2.68, -6.5], [24.15, 5.44, -6.42], [25.31, 1.22, -7.92], [22.79, 4.39, -6.49], [26.7, 2.29, -7.81], [25.17, 0.2, -6.53], [24.04, 6.46, -7.83], [20.44, 4.63, -8.01], [29.04, 1.94, -6.53], [25.49, 4.36, -6.37], [23.89, 2.21, -7.96], [21.18, 5.08, -3.66], [28.17, 1.53, -5.08], [26.21, 3.8, -4.86], [22.98, 2.67, -3.6], [24.12, 5.44, -3.55], [25.16, 1.09, -5.04], [22.76, 4.39, -3.6], [26.52, 2.11, -4.99], [25.13, 0.17, -3.59], [24.19, 6.4, -4.99], [20.36, 4.64, -5.11], [29.02, 1.94, -3.63], [25.45, 4.36, -3.47], [23.8, 2.16, -5.04], [21.22, 5.14, -0.8], [28.18, 1.52, -2.19], [26.38, 3.89, -2.11], [22.99, 2.68, -0.71], [24.18, 5.43, -0.68], [25.19, 1.14, -2.16], [22.78, 4.4, -0.71], [26.58, 2.17, -2.13], [25.18, 0.2, -0.7], [24.19, 6.39, -2.12], [20.34, 4.64, -2.21], [29.03, 1.97, -0.73], [25.58, 4.41, -0.67], [23.79, 2.17, -2.15], [21.2, 5.2, 2.19], [28.19, 1.54, 0.72], [26.38, 3.91, 0.77], [22.99, 2.68, 2.2], [24.15, 5.43, 2.23], [25.21, 1.17, 0.73], [22.72, 4.4, 2.18], [26.6, 2.2, 0.74], [25.26, 0.2, 2.18], [24.22, 6.38, 0.77], [20.32, 4.93, 0.65], [29.06, 1.97, 2.17], [25.55, 4.38, 2.21], [23.8, 2.17, 0.74]]}}, "notes_on_the_results": {"doubts": ["At 97.2 eV one of the 2 sites that count as empty has its own atom only 0.89 bonds away, so there may be one vacancy fewer."]}, "run_times": ["r²SCAN relaxation of the crystal's own cell in VASP (14 atoms): 129 s on 16 vCPUs (Intel Xeon).", "r²SCAN relaxation in VASP (182 atoms): 429 s on 32 vCPUs (AMD EPYC).", "a leg of a r²SCAN trajectory in VASP, 42 runs (182 atoms): 258 to 4,258 s each on 32 vCPUs (AMD EPYC, Intel Xeon).", "r²SCAN relaxation after a trajectory, in VASP, 2 runs (182 atoms): 802 to 2,295 s each on 32 vCPUs (AMD EPYC).", "single points in VASP (r²SCAN, PBEsol, RPBE), 3 runs (182 atoms): 230 to 2,126 s each on 32 vCPUs (AMD EPYC, Intel Xeon).", "single point in VASP (r²SCAN), 4 runs (182 atoms): 250 to 731 s each on 32 vCPUs (AMD EPYC).", "single points in VASP (r²SCAN, HSE06), 3 runs (182 atoms): 1,156 to 1,806 s each on 32 vCPUs (AMD EPYC, Intel Xeon).", "r²SCAN single point in VASP, with Bader's charges by critic2 (182 atoms): 214 s on 32 vCPUs (AMD EPYC)."]}